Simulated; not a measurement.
{"material": "amorphous Nb₄₃Ta₃₀Ti₂₇ oxide", "nominal_atomic_percent": {"Nb": 12.78, "O": 70.28, "Ta": 8.92, "Ti": 8.02}, "how_its_cells_were_made": "The learned potential PET-MAD-S 1.6 cooled 6 melts of about 101 atoms (starting temperature 3900 to 4500 K) at 87 to 99 K/ps, with its pressure corrected to DFT's, to 45% of their starting temperature, and then to 300 K in a few ps. VASP, in r²SCAN+rVV10 without spin, then relaxed each glass's atoms and volume at 0 K. Springs kept the hot anions from pairing. So fast a quench leaves more disorder than a real glass has, and the composition may really crystallise or unmix.", "cell": "Number 1 of 6. One cell's values scatter about the glass's.", "atoms_in_the_cell": {"Nb": 13, "O": 71, "Ta": 9, "Ti": 8}, "structure": {"method": "A learned potential's quench, last relaxed in r²SCAN+rVV10 by our DFT code.", "cubic_cell_side_angstrom": 11.064, "positions_angstrom": {"Nb": [[10.3, 7.28, 6.65], [2.13, 7.31, 10.89], [10.82, 4.85, 0.63], [5.4, 9.65, 4.61], [5.94, 6.5, 4.42], [4.86, 5.17, 1.08], [9.28, 5.07, 4.83], [6.87, 3.67, 9.52], [2.39, 9.52, 2.81], [3.09, 1.11, 5.74], [3.34, 1.98, 1.6], [1.4, 3.71, 3.88], [0.41, 0.99, 8.51]], "O": [[9.25, 5.8, 0.86], [7.63, 5.84, 4.14], [8.15, 2.75, 8.51], [10.14, 9.11, 6.06], [7.08, 2.56, 0.17], [5.24, 5.24, 5.65], [4.0, 3.8, 2.01], [1.04, 9.13, 10.25], [6.67, 3.08, 3.26], [0.5, 4.54, 9.99], [6.89, 5.09, 1.35], [5.08, 6.26, 2.86], [1.38, 8.11, 6.02], [10.88, 3.72, 4.72], [6.67, 8.31, 4.68], [9.61, 3.26, 0.64], [5.75, 1.57, 9.31], [3.43, 4.14, 8.6], [10.37, 10.53, 8.58], [6.37, 1.97, 6.31], [2.56, 8.8, 1.06], [4.45, 11.01, 10.72], [7.36, 8.02, 9.71], [8.59, 3.85, 6.08], [2.97, 2.47, 10.9], [3.94, 1.45, 7.5], [8.45, 1.53, 2.05], [10.64, 6.38, 4.84], [5.1, 1.33, 1.72], [1.5, 2.77, 8.32], [9.57, 10.59, 0.11], [4.89, 10.57, 6.21], [2.52, 10.63, 4.64], [8.35, 1.47, 4.81], [10.3, 1.78, 7.19], [7.35, 7.98, 1.65], [10.85, 1.01, 2.16], [2.15, 2.64, 5.52], [0.58, 6.68, 0.53], [2.4, 7.73, 3.46], [8.72, 6.48, 6.43], [9.15, 4.24, 3.05], [10.23, 7.8, 8.55], [4.32, 9.55, 3.11], [2.18, 0.47, 9.38], [4.44, 1.61, 4.53], [7.69, 5.27, 9.88], [5.17, 4.19, 10.62], [2.51, 0.11, 1.4], [6.99, 10.56, 0.55], [5.7, 9.83, 8.61], [5.12, 6.86, 8.09], [5.64, 6.88, 11.0], [3.66, 8.61, 9.97], [2.0, 6.52, 9.17], [10.89, 1.58, 10.15], [4.29, 7.73, 5.29], [1.45, 0.11, 6.81], [3.24, 6.08, 0.61], [2.78, 5.69, 6.8], [0.17, 5.54, 7.28], [9.27, 8.19, 0.17], [6.47, 11.01, 3.95], [0.8, 4.32, 2.09], [7.72, 0.31, 7.49], [2.12, 2.14, 3.0], [10.71, 0.49, 4.82], [8.95, 10.04, 2.91], [5.87, 4.1, 8.0], [2.37, 5.23, 4.29], [0.65, 9.55, 3.52]], "Ta": [[8.5, 2.04, 6.74], [5.46, 8.07, 9.42], [10.31, 9.14, 9.87], [2.59, 6.95, 5.19], [7.91, 3.49, 1.89], [5.88, 0.44, 7.73], [0.59, 10.09, 5.41], [1.51, 4.89, 8.34], [7.71, 6.81, 0.17]], "Ti": [[3.17, 2.32, 9.04], [2.86, 10.31, 10.73], [8.32, 9.51, 1.29], [9.93, 1.33, 0.71], [9.46, 0.62, 3.44], [6.0, 0.91, 0.15], [4.6, 5.23, 7.37], [6.33, 1.73, 4.46]]}}, "density": {"method": "The volume that VASP's r²SCAN+rVV10 gave after the learned potential's quench.", "known_error": "It was 4% from the measured density (root mean square) in 45 oxide glasses and dense films.", "g_per_cm3": 5.34}, "thermal_conductivity": {"method": "Calculated by the harmonic theory of Allen and Feldman, in r²SCAN+rVV10 without spin, by our plane-wave PAW DFT code. That relaxed the cell's atoms again at its volume, to 0.003 eV/Å, and found its force constants by perturbation theory, at 500 eV and Γ. They were interpolated to 4×4×4 wavevectors, with the long-ranged forces of the Born charges. A mode's diffusivity sums its couplings to the others by the heat flux, and we gave that sum's delta function a Gaussian's standard deviation of 1.1 meV, which is four spacings of the lower half of the modes. The modes have Bose–Einstein statistics, and the structure is frozen at every temperature. Anharmonicity, the long free paths of sound waves, any electrons' heat and a film's interfaces are left out.", "known_error": "It usually reads low, and it failed its check on films. For about 55 bulk oxide glasses at room temperature, it gave a median 0.8 of the measured value, and 0.65 to 1.1 for eight in ten. About a quarter of those were measured as diffusivities, which we multiplied by our own heat capacities. For 19 oxide and nitride films the median was 0.8 too, but that range was 0.5 to 1.6, and it predicted the changes between one laboratory's films no better than assuming none. In–Zn and In–Ga–Zn oxides read 0.45 to 0.75, and no oxide of Hf or Zr could be checked. Other temperatures are nearly unchecked, and the cold values can be much lower still, as Si₃N₄'s was at 100 K.", "at_300_k_w_per_m_k": 0.833, "along_x_y_and_z_at_300_k_w_per_m_k": [0.796, 0.867, 0.837], "by_temperature_w_per_m_k": {"100 K": 0.418, "150 K": 0.577, "200 K": 0.691, "250 K": 0.773, "300 K": 0.833, "400 K": 0.912, "500 K": 0.958, "600 K": 0.987}}, "dielectric_response": {"method": "Perturbation theory in r²SCAN+rVV10 by our DFT code, on a shifted 2×2×2 mesh, with the ions' part from the harmonic modes at Γ. One soft mode can dominate that part in a cell.", "known_error": "These weren't themselves checked against measurements. In 356 oxide cells both constants were a median 2% above those of a method in VASP, whose static constant erred by about 25% against measured oxides. That one was 1.6 to 1.8 times too high for five of nine films with much La or Zr, and only 0.4 to 0.6 of the four highest measured constants, those of Nb₂O₅, SrTa₂O₆, LaLuO₃ and a bismuth borate.", "electronic_dielectric_constant": 4.77, "static_dielectric_constant": 26.7, "mean_born_charges_e": {"Nb": 6.53, "O": -2.6, "Ta": 6.52, "Ti": 5.16}}, "run_times": ["r²SCAN+rVV10 relaxation, perturbation theory with a field and Allen–Feldman sums in our DFT code (101 atoms): 579 s on 16 vCPUs (AMD EPYC)."]}